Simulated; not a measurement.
{"formula": "Cu2GeS3", "space_group": "Cc", "property": "relaxed structure and ground state", "method": {"name": "PBE+D3", "program": "dft", "in_general": "The crystal is relaxed with density functional theory in a plane-wave PAW code, using PBE+D3, with spin. That is PBE, a GGA functional, with the D3(BJ) correction for dispersion forces. DFT starts from a learned potential's guess (PET-MAD or PET-OMat) where that lies near the starting structure, and from the starting structure too where the guess goes far. A few collinear magnetic orders are tried wherever a moment survives, and the relaxation keeps the starting symmetry unless such an order lowers it. All this is at 0 K, for perfectly ordered crystals, without zero-point energy, spin–orbit coupling or a Hubbard U."}, "values": {"volume_Å3_per_atom": 18.11, "density_g_per_cm3": 4.52, "formation_energy_eV_per_atom": -0.332, "band_gap_eV": 0.15, "least_direct_gap_eV": 0.17, "magnetic_order": "none"}, "structure": {"cell": {"a": 6.403, "b": 11.167, "c": 6.434, "beta": 109.16}, "sites": [["Cu", "4a", 0, 0.0839, 0], ["Cu", "4a", 0.0055, 0.2531, 0.5001], ["Ge", "4a", 0.0205, 0.4121, 0.019], ["S", "4a", 0.3783, 0.0832, 0.1318], ["S", "4a", 0.381, 0.2493, 0.6281], ["S", "4a", 0.3883, 0.4148, 0.1261]], "relaxed_in": "PBE+D3", "starting_structure": "a calculated one from the Materials Project", "before_relaxation": {"space_group": "Cc", "cell": {"a": 6.418, "b": 11.203, "c": 6.44, "beta": 109.07}, "sites": [["Cu", "4a", 0, 0.085, 0], ["Cu", "4a", 0.0053, 0.2519, 0.5002], ["Ge", "4a", 0.0206, 0.4126, 0.0192], ["S", "4a", 0.3801, 0.0823, 0.1335], ["S", "4a", 0.3818, 0.2471, 0.6272], ["S", "4a", 0.3846, 0.4156, 0.1247]]}}, "notes_on_the_results": {"notes": ["Relaxed Cu₂GeS₃: space group Cc, 12 atoms in the primitive cell, 18.11 Å³ per atom, 4.52 g/cm³", "Neighbours: Cu1 has 4 S (1 at 2.26, 2 at 2.27 and 1 at 2.29 Å) [CuS₄ tetrahedron]. Cu2 has 4 S (1 at 2.26, 2 at 2.27 and 1 at 2.28 Å) [CuS₄ tetrahedron]. Ge has 4 S (2 at 2.23, 1 at 2.33 and 1 at 2.36 Å) [GeS₄ tetrahedron, angles 105 to 114°]. S1 has 2 Cu at 2.28 and 2.29 Å and 2 Ge at 2.33 and 2.36 Å. S2 has 1 Ge at 2.23 Å and 3 Cu (1 at 2.26 and 2 at 2.27 Å). S3 has 1 Ge at 2.23 Å and 3 Cu (1 at 2.26 and 2 at 2.27 Å). The shortest Cu–Ge distance is 3.57 Å, Cu–Cu 3.65 Å and Ge–Ge 3.77 Å.", "Formation energy: −0.332 eV per atom, from fcc Cu (space group Fm-3m), Ge (space group Fd-3m) and orthorhombic S₈ (space group Fddd).", "Magnetism: no moments survive from a start with parallel spins.", "Band gap (PBE+D3): 0.15 eV, indirect, from a point near k = (0.06, 0.02, −0.01) to Γ. At their nearest, the two edges' k-points lie 0.06 Å⁻¹ apart. The least direct gap is 0.17 eV, at Γ. Here k is in the reciprocal axes of the conventional cell."]}, "run_times": {"this_calculation": ["PBE+D3 single point, 5 runs (12 atoms): from 11 s (36 k-points, spin-polarised) to 25 s (4×4×4 k-mesh, spin-polarised, light settings) on 4 vCPUs (AMD EPYC), summing to 87 s.", "PBE+D3 relaxation (12 atoms, 100 k-points, 5 steps): 15 s on 16 vCPUs (Intel Xeon).", "PBE+D3 single point with band energies (12 atoms, 5×5×5 k-mesh, bands at 193 k-points): 45 s on 16 vCPUs (Intel Xeon).", "PBE+D3 single point with band energies, 3 runs (12 atoms, 5×5×5 k-mesh): from 11 s (bands at 16 k-points) to 30 s (bands at 11 k-points) on 4 vCPUs (AMD EPYC), summing to 59 s.", "s-dftd3, D3 dispersion energies at several volumes (12 atoms): 1 s on 4 vCPUs (AMD EPYC).", "Together these used 26 vCPU-minutes."]}}